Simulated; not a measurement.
{"formula": "Gd2AuGe", "space_group": "Amm2", "property": "plasma frequency and Fermi velocity", "method": {"name": "r²SCAN", "program": "The DFT code and BoltzTraP2 26.3.1", "known_error": "In our tests on 28 metals, its plasma frequencies missed the measured ones by 13% in the median and were mostly too high, most of all in the magnets Fe and FeSn, at 1.7 and 2.6 times the measured."}, "notes": ["BoltzTraP2 interpolated the bands from 342 irreducible k-points. The sums over the Fermi surface are at 300 K, without spin–orbit coupling. The plasma frequency is Drude's, unscreened. All electrons are taken to have one mean free path λ, which isn't calculated. Correlations that make electrons heavier are left out.", "These are the figures of the magnetic order that is given, and can change much with that order.", "The remaining notes are on the crystal's structure and ground state.", "r²SCAN can choose the wrong magnetic order in a metal."], "structure": {"cell": {"a": 4.293, "b": 4.115, "c": 11.041}, "sites": [["Gd", "2a", 0, 0, 0], ["Gd", "2b", 0.5, 0, 0.2774], ["Au", "2a", 0, 0, 0.7216], ["Ge", "2b", 0.5, 0, 0.5547]], "relaxed_in": "r²SCAN", "starting_structure": "a calculated one from the Open Quantum Materials Database"}, "values": {"plasma_frequency_eV": 2.77, "rms_fermi_velocity_1e5_m_per_s": 3.53, "resistivity_times_mean_free_path_1e-16_ohm_m2": 25.0, "lowest_plasma_frequency_eV": 2.06, "highest_plasma_frequency_eV": 3.41, "resistivity_times_mean_free_path_along_best_axis_1e-16_ohm_m2": 19.7, "resistivity_times_mean_free_path_along_worst_axis_1e-16_ohm_m2": 38.7, "spin_polarisation_of_current_percent": 32}, "ground_state": {"method": "r²SCAN", "program": "dft", "energy_above_hull_meV_per_atom": 1, "magnetic_order": "ferromagnetic"}, "notes_on_the_results": {"notes": ["The plasma frequency is 3.41 eV along b, 2.66 along a and 2.06 along c, with a root mean square of 2.77.", "The resistivity times λ is 19.7 × 10⁻¹⁶ Ω m² along b, 23.1 along a and 38.7 along c, with a harmonic mean of 25.0.", "The mean plasma frequency is 2.25 eV for the majority spin and 1.61 eV for the minority spin, which add in squares. In these sums the two spins have 0.46 and 0.11 states per eV and atom, with root-mean-square velocities of 3.21 and 4.63 × 10⁵ m/s. With one relaxation time, the current's spin polarisation is 32%, in favour of the majority spin."]}, "run_times": {"this_property": ["r²SCAN single point with band energies, 3 runs (4 atoms, 2,304 k-points, spin-polarised): from 31 s (bands at 150 k-points) to 65 s (bands at 320 k-points) on 16 vCPUs (Intel Xeon), summing to 2.6 min.", "BoltzTraP2, band interpolation and Boltzmann transport, 2 runs (4 atoms, 8 bands): 6 s (150 irreducible k-points) and 6 s (342 irreducible k-points) on 4 vCPUs (AMD EPYC).", "Together these used 42 vCPU-minutes."]}}